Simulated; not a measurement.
{"formula": "Mg2HfPd2", "space_group": "Cmmm", "property": "relaxed structure and formation energy", "method": {"name": "r²SCAN", "program": "dft", "known_error": "On alloys and other crystals with few anions or none in our tests, it missed measured formation enthalpies by 0.05 eV per atom and volumes by 1.5% on average. Its competing phases and elements may have used any of our builds. Put on one zero, their energies agreed within 0.13 meV per atom in nine of ten, but about one magnetic run in fifty ended in another state."}, "notes": ["A learned potential took the relaxation's first steps, and DFT finished it. No distortion of lower symmetry was looked for, except any that an order of spins or orbitals brings, so the crystal may be unstable against one.", "The values with spin–orbit coupling rest on a further run, with no atom moved. All the others leave it out.", "The hull is built from a list of measured and predicted phases of these elements, in the same method. Most of those were relaxed by a learned potential and then loosely by DFT, which in a few left the potential's cell as it was.", "In our tests the cohesive energies of 22 transition metals missed by 0.4 eV per atom on average, and a compound carries its elements' errors in proportion.", "The states at the Fermi level are averaged over about 0.1 eV.", "The formation energy is relative to hcp Mg, hcp Hf and fcc Pd (ferromagnetic in r²SCAN, unlike the real metal; the moments lower that metal by about 10 meV per Pd atom).", "Our list of phases has no other structure of this formula, so none was compared."], "structure": {"cell": {"a": 3.249, "b": 18.585, "c": 3.242}, "sites": [["Mg", "4i", 0, 0.1746, 0], ["Hf", "2a", 0, 0, 0], ["Pd", "4j", 0, 0.4148, 0.5]], "relaxed_in": "r²SCAN", "before_relaxation": {"source": "a calculated one from the Alexandria database", "space_group": "Cmmm", "cell": {"a": 3.266, "b": 18.87, "c": 3.182}, "sites": [["Mg", "4i", 0, 0.1766, 0], ["Hf", "2a", 0, 0, 0], ["Pd", "4j", 0, 0.4124, 0.5]]}}, "values": {"formation_energy_eV_per_atom": -0.52, "energy_above_hull_meV_per_atom": 90, "cohesive_energy_eV_per_atom": 4.12, "band_gap_eV": 0.0, "states_at_fermi_level_per_eV_per_atom": 0.47, "unenhanced_sommerfeld_coefficient_mJ_per_K2_per_mol_of_atoms": 1.12, "density_g_per_cm3": 7.46, "volume_Å3_per_atom": 19.57, "magnetic_order": "none", "formation_energy_with_spin_orbit_eV_per_atom": -0.52, "band_gap_with_spin_orbit_eV": 0.0, "states_at_fermi_level_with_spin_orbit_per_eV_per_atom": 0.47, "dimensions_of_bonding": 3, "is_polar": false, "nearest_neighbours_Å": {"Hf–Pd": 2.79, "Mg–Pd": 2.83}, "neighbours": {"Mg": "4 Pd at 2.83 Å, 6 Mg (4 at 3.24 and 2 at 3.25 Å) and 1 Hf at 3.25 Å", "Hf": "8 Pd at 2.79 Å, 4 Hf (2 at 3.24 and 2 at 3.25 Å) and 2 Mg at 3.25 Å", "Pd": "4 Hf at 2.79 Å, 4 Mg at 2.83 Å and 5 Pd (1 at 3.17, 2 at 3.24 and 2 at 3.25 Å)"}, "lowest_mixture_of_other_formulas": [{"formula": "MgHfPd", "space_group": "P4/nmm", "share_of_atoms": 0.5, "formation_energy_eV_per_atom": -0.537, "structure_is_from": "Alexandria"}, {"formula": "Mg5HfPd6", "space_group": "Immm", "share_of_atoms": 0.4, "formation_energy_eV_per_atom": -0.721, "structure_is_from": "Alexandria"}, {"formula": "Mg2Pd", "space_group": "Fd-3m", "share_of_atoms": 0.1, "formation_energy_eV_per_atom": -0.528, "structure_is_from": "the Materials Project"}], "energy_above_that_mixture_meV_per_atom": 90}, "notes_on_the_results": {"notes": ["No lower state came from starting with parallel spins."]}, "run_times": {"relaxation_and_ground_state": ["The learned potential PET-MAD, first guess at the structure, which DFT may not use (5 atoms): 11 s on 4 vCPUs (Intel Xeon).", "r²SCAN single point, 5 runs (5 atoms): from 7 s (324 k-points, light settings) to 29 s (880 k-points) on 4 vCPUs, summing to 84 s.", "r²SCAN relaxation (5 atoms, 480 k-points, 6 steps): 34 s on 4 vCPUs (Intel Xeon).", "r²SCAN relaxation (5 atoms, 880 k-points, 4 steps): 9 s on 16 vCPUs (AMD EPYC).", "r²SCAN single point with band energies (5 atoms, 560 k-points, bands at 387 k-points): 7 s on 16 vCPUs (AMD EPYC).", "r²SCAN single point with density of states (5 atoms, 243 k-points, 1,944-point k-mesh for the density of states): 12 s on 4 vCPUs (Intel Xeon).", "r²SCAN+SOC single point with density of states (5 atoms, 243 k-points, 1,944-point k-mesh for the density of states): 27 s on 16 vCPUs (Intel Xeon).", "Together these used 21 vCPU-minutes."]}}